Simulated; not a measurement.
{"formula": "TiCo2", "space_group": "P6_3/mmc", "property": "Bader charges", "method": {"name": "r²SCAN, with Bader's analysis of the density", "program": "our DFT code", "known_error": "In our tests on over 100 crystals, our DFT code's and VASP's mean charges of an element differed by 0.01 e in the median, and by about 0.3 e at most, in perchlorates, where our DFT code's match a calculation with all the electrons."}, "notes": ["A Bader charge is not an oxidation state: in a salt it's usually smaller, and in an alloy it also counts how the atoms share the space.", "Our own script averages the atoms' charges, and gives any maximum of the density on a bond between two like atoms of a non-metal or metalloid to those atoms.", "Electrons between the atoms, as in an electride, count as an atom's unless the density has a maximum there.", "The remaining notes are on the crystal's structure and ground state.", "r²SCAN puts the magnetic metals Cr, Fe and Co too low in energy beside many of their compounds, so one that has been made can seem unstable, most of all where that element is among its competing phases.", "r²SCAN can give a metal moments that are too large, or that the real one lacks, and can choose the wrong order."], "caution": "The crystal's structure or ground state is in some doubt; see the notes after the results.", "structure": {"cell": {"a": 4.733, "c": 15.403}, "sites": [["Ti", "4e", 0, 0, 0.0942], ["Ti", "4f", "1/3", "2/3", 0.1554], ["Co", "4f", "1/3", "2/3", 0.6254], ["Co", "6g", 0.5, 0, 0], ["Co", "6h", 0.836, 0.672, 0.25]], "relaxed_in": "r²SCAN", "starting_structure": "a calculated one from the Materials Project"}, "values": {"mean_charges_e": {"Ti": 1.33, "Co": -0.67}, "mean_basin_volumes_Å3": {"Ti": 10.3, "Co": 13.5}}, "ground_state": {"method": "r²SCAN", "program": "our DFT code", "energy_above_hull_meV_per_atom": 50, "magnetic_order": "ferrimagnetic", "kind_of_order_is_decided_in_this_method": false}, "notes_on_the_results": {"notes": ["The remaining notes are on the crystal's structure and ground state.", "The magnetic order is undecided, since a search that included doubled cells couldn't be completed, and an order in one may lie lower."]}, "run_times": {"this_property": ["Our DFT code, r²SCAN single point with Bader charges (24 atoms, 484 k-points, spin-polarised): 2.1 min on 16 vCPUs (AMD EPYC)."]}}